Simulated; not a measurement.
{"formula": "YCr2Al20", "space_group": "Fd-3m", "property": "magnetic moments under pressure", "method": {"name": "r²SCAN, from cells of slightly less and more volume with the shape and atoms relaxed, at 0 K", "program": "dft", "known_error": "In our tests of r²SCAN on three strongly magnetic metals, the net moment's fall with pressure was within 12% of the measured one in two of them, but three times too small in YFe₂, and in 29 crystals whose d ln m/d ln V was 1 or more, another meta-GGA found no magnetic order in half, and typically differed by a factor of two in the rest."}, "notes": ["The remaining notes are on the crystal's structure and ground state.", "r²SCAN puts the magnetic metals Cr, Fe and Co too low in energy beside many of their compounds, so one that has been made can seem unstable, most of all where that element is among its competing phases.", "r²SCAN can give a metal moments that are too large, or that the real one lacks, and can choose the wrong order."], "structure": {"origin_choice": 2, "cell": {"a": 14.351}, "sites": [["Y", "8a", 0.125, 0.125, 0.125], ["Cr", "16d", 0.5, 0.5, 0.5], ["Al", "16c", 0, 0, 0], ["Al", "48f", 0.4885, 0.125, 0.125], ["Al", "96g", 0.0584, 0.0584, 0.3264]], "relaxed_in": "r²SCAN", "starting_structure": "a calculated one from the Materials Project"}, "values": {"log_moment_slope_with_log_volume": 3.02, "hydrostatic_bulk_modulus_GPa": 93.2}, "ground_state": {"method": "r²SCAN", "program": "dft", "energy_above_hull_meV_per_atom": 10, "magnetic_order": "ferromagnetic"}, "notes_on_the_results": {"notes": ["With 2% less and more volume (steps of 0.02 in ln V), and the shape and atoms relaxed, in the same magnetic order, the pressure changes by +1.96 and −1.77 GPa, which is a bulk modulus of 93.2 GPa.", "The integral of the spin density's size, which is 0.23 μB per atom, changes by −5.93% when squeezed and by +6.16% when stretched, so d ln m/d ln V is 3.02. The net moment changes by −0.150 and +0.176 μB per formula unit."]}, "run_times": {"this_property": ["r²SCAN relaxation in a fixed cell, 3 runs (46 atoms, 5×5×5 k-mesh, spin-polarised, 3 steps): 30 to 35 s each on 16 vCPUs (AMD EPYC), summing to 97 s."]}}